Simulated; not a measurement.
{"property": "capture of carriers at a defect's level", "host": "β-Ga₂O₃", "formula": "Ga2O3", "space_group": "C2/m", "defect": "Fe on a site of Ga next to Li on a site of Ga", "symbol": "Fe_Ga–Li_Ga", "level": "(0/-1)", "lies_on": "site 1 of Ga's 2 kinds (4 O at a mean 1.84 Å in the crystal) and site 2 of Ga's 2 kinds (6 O at a mean 2.00 Å in the crystal)", "series": ["Capture at the levels of Fe_Ga–Li_Ga in β-Ga₂O₃", "Capture at the (0/-1) level of Fe_Ga in β-Ga₂O₃, alone and with a neighbouring defect", "Capture at the (0/-1) level of Li_Ga in β-Ga₂O₃, alone and with a neighbouring defect"], "method": "Every value is calculated by DFT, and not measured, in our plane-wave PAW DFT code. Each is under its method's name: the screened hybrid HSE06; DD-r²SCAN, which is r²SCAN with a share of 1/ε∞ = 0.265 of unscreened exact exchange; the middle-range hybrid HISS; or plain r²SCAN, whose gap is too narrow. The cell has 170 sites, on r²SCAN's lattice, with one mean-value k-point and smooth cutoffs centred on 510 eV (HSE06 and HISS) and 540 eV (DD-r²SCAN and r²SCAN). Each charge's start came from a search of many sites, shapes and spins in r²SCAN and HSE06, on an earlier build. HSE06 relaxed those starts. To find two states that a downhill path joins, one charge's structure is then given the other charge and relaxed. Each method relaxed both states at those spins, and followed each along the line through the minima, with closed shells kept unpolarised. Lower electronic states were searched for at both minima's structures, and not at the other points. The points take a looser SCF tolerance than the default, which moved a test's energy by under 0.2 meV. Where the carrier leaves its orbital on the defect, the difference of the two curves is extended as a straight line. Levels have Kumagai and Oba's correction (Phys. Rev. B 89, 195205), and count from that method's own band edges. The ions beyond the cell are added, as a second vibration that a point charge displaces, to the relaxation energies, Huang–Rhys factors, light, barriers and cross-sections. Cross-sections follow Alkauskas, Yan and Van de Walle (Phys. Rev. B 90, 075202), on each method's anharmonic curves. All take HSE06's electron–phonon coupling with the bands within 26 meV of the edge, uncorrected for the cell's charge, and a point charge's Sommerfeld factor at HSE06's harmonic mean mass. That analysis is by our own code. There is no spin–orbit coupling, dispersion term, vibrational entropy or narrowing of the gap by vibrations.", "lab_check": {"result": "This kind missed most of the marks that were set before it was compared with measurements. Only its levels passed. The figures are HSE06's, mostly for Si, Ge and GaN, and no gate oxide or silicon nitride was checked.", "levels": "Passed in HSE06 and DD-r²SCAN, and missed in the other two. 55 of 57 were found, and missed by 0.13 eV on average (10% of the gap), and by up to 0.67. DD-r²SCAN's missed by 0.13, HISS's by 0.18 and r²SCAN's by 0.28. Differences within a host missed by 0.14 eV, which is 90% of their mean size, though those over 0.2 eV had the right sign in 93% of pairs. The only three in oxides (Ga₂O₃ and ZnO) were all about 0.4 eV too shallow (34 to 71% of their depth). HSE06's gaps of GaN and AlN are 8% too narrow, and the other hybrids' 5 to 16% too wide. Oxides' gaps may be further off.", "relaxation_energies": "Missed. 20 were too large by 0.17 eV on average (53% of the measured mean), as an offset and not a factor, and the other hybrids' were larger still. In GaN about 0.07 eV of that comes from how the measured ones are defined. Changes within a host were good to 28%, and those over 0.1 eV had the right sign in 96% of pairs. Ten phonon energies were 37% too low, largely as they leave out the ions beyond the cell.", "light": "Missed. All 16 energies were too low, by 0.45 eV on average (17%; DD-r²SCAN's missed by 12% and HISS's by 11%) and by up to 1.3 in ZnO, though changes over 0.2 eV within a host all had the right sign. Ten widths in GaN were within 11% on average, but their order was unreliable.", "cross_sections": "Missed badly. 30 of 44 got a value. The 16 that release under three times their relaxation energy were off by a median factor of 10, and by up to 10⁵. The other 14 were off by a median factor of about 6,000, and by up to 10¹⁰ or more, nearly all too low, as were all 7 at attractive centres.", "barriers": "Missed. The cross-sections' own had a value for only 11, which missed by 0.02 eV on average, or as much as their size. Of the 16 classical barriers on the curves, 8 were under 0.1 eV, and the rest were 0.12 to 2.3 eV. So a high barrier or a small cross-section here doesn't show that the real capture is slow."}, "known_error": "A random sample, of 69 levels of 25 defects, was repeated in HSE06 in a cell about twice as large, at one k-point. In gaps over 2 eV the levels moved by 0.3% of the gap on average, the relaxation energies by 1.5% of their mean and the barriers by 5% of theirs. In narrower gaps those were 1.3%, 7% and 27%, the last mostly in a few cases. Cross-sections typically moved under twofold, but at worst by over 10⁵ (in Ge). By the later, fuller set of those repeats, about one in nine distances between the minima, and one in seven Huang–Rhys factors, moved by 10% or more. Searching 26 crossings in all coordinates changed their barriers by about 20% of their mean, and lowered 5 by over 0.1 eV. In a small cell, VASP's HSE06 repeated 172 sums of the two relaxation energies to 0.3% of their mean in the wider gaps, and to 0.5% in the narrower. In one more it ended in another electronic state, and was 55% higher. A barrier that rests on an extended curve is rough. Searching 61 defects again, with three times the random moves, found a lower state at 7 of their 183 stable charges (4%).", "definitions": "Q is the mass-weighted distance along the straight line from the higher charge's minimum (x = 0) to the lower's (x = 1). A charge's relaxation energy is its energy at the other's structure above its own minimum. Its phonon energy is from the cell's curvature along Q about that minimum, and its Huang–Rhys factor counts the phonons in its relaxation. A barrier on the curves is the least classical energy at which the two states meet, with the carrier at its band's edge. Tunnelling or a crossing off the line can make a real activation energy far lower, and a repulsive centre's field adds to it. Marcus's is (released − λ)²/4λ, for the mean relaxation energy λ, where the two are within twofold. A capture is inverted if it releases more than the final charge's relaxation energy. Light's energies are vertical ones, between the level and that band's edge. They're given where they lie in the gap and both charges keep the carrier on the defect, and don't show that it glows. A width is at half height, for a Gaussian. It takes one vibration along the line for all those in the cell, and so is narrower than they would give wherever soft and stiff ones both take part. A cross-section is for direct capture by many phonons alone, into one final structure, and is the coefficient over √(3kT/m), with the density-of-states mass. It leaves out capture through excited or hydrogen-like states, other vibrations, Auger capture and light, so a real one can be far larger. The carrier is taken to be in its band, though many oxides trap holes by themselves. A host's atom between the sites, with an empty site beside it, has sometimes just swung aside by about 1 Å, with its bonds whole. A small v is a vacancy.", "notes_with_values_in_HSE06_unless_they_name_another_method": ["In this host HSE06 traps a hole with no defect, about 0.24 eV from its band's edge. So a defect binds one only by as much as its level is deeper than that.", "Some of these results are doubtful; see the notes after them."], "band_gap_eV": {"HSE06": 4.21, "DD-r²SCAN": 5.54, "HISS": 5.39, "r²SCAN": 3.02}, "level_above_valence_band_eV": {"HSE06": 1.33, "DD-r²SCAN": 2.1, "HISS": 1.95, "r²SCAN": 0.57}, "distance_between_the_minima_u½Å": {"HSE06": 2.32, "DD-r²SCAN": 2.42, "HISS": 2.42, "r²SCAN": 2.08}, "longest_move_of_an_atom_Å": {"HSE06": 0.23, "DD-r²SCAN": 0.19, "HISS": 0.18, "r²SCAN": 0.23}, "part_of_each_relaxation_energy_from_ions_beyond_the_cell_eV": 0.3, "states": [{"charge": 0, "net_spin_μB": 5, "structure_in_HSE06": "One Li lies on a 4-fold site of Ga, with 4 O at 1.83 to 2.03 Å. One Fe lies on a 6-fold site of Ga, with 6 O at 1.70 to 2.10 Å. Those two atoms are 3.40 Å apart.", "relaxation_is_a_rough_one_from_an_extended_curve_in": "r²SCAN", "relaxation_energy_eV": {"HSE06": 1.04, "DD-r²SCAN": 1.29, "HISS": 1.37, "r²SCAN": 0.94}, "phonon_energy_meV": {"HSE06": 37, "DD-r²SCAN": 37, "HISS": 38, "r²SCAN": 33}, "Huang_Rhys_factor": {"HSE06": 24.0, "DD-r²SCAN": 31.0, "HISS": 32.0, "r²SCAN": 23.0}}, {"charge": -1, "net_spin_μB": 4, "structure_in_HSE06": "One Li lies on a 4-fold site of Ga, with 4 O at 1.83 to 2.10 Å. One Fe lies on a 6-fold site of Ga, with 6 O at 1.70 to 2.12 Å. Those two atoms are 3.40 Å apart.", "relaxation_energy_eV": {"HSE06": 1.37, "DD-r²SCAN": 1.42, "HISS": 1.5, "r²SCAN": 1.13}, "phonon_energy_meV": {"HSE06": 42, "DD-r²SCAN": 43, "HISS": 44, "r²SCAN": 41}, "Huang_Rhys_factor": {"HSE06": 29.0, "DD-r²SCAN": 30.0, "HISS": 31.0, "r²SCAN": 24.0}}], "electron_capture": {"reaction": "Fe_Ga–Li_Ga(0) + e⁻ → Fe_Ga–Li_Ga(-1)", "centre": "neutral", "energy_released_eV": {"HSE06": 2.88, "DD-r²SCAN": 3.44, "HISS": 3.45, "r²SCAN": 2.45}, "barrier_rests_on_an_extended_curve_in": "HSE06, DD-r²SCAN, HISS and r²SCAN", "barrier_on_the_curves_eV": {"r²SCAN": "0.3 to 0.4, by whether the extension is straight or follows the carrier's eigenvalue, whose 0.3 is usually the nearer"}, "Marcus's_barrier_eV": {"HSE06": 0.58, "DD-r²SCAN": 0.8, "HISS": 0.7, "r²SCAN": 0.49}, "emitted_light_eV": {"HSE06": 1.51, "DD-r²SCAN": 2.02, "HISS": 1.94, "r²SCAN": 1.32}, "its_width_at_0_K_eV": {"HSE06": 0.62, "DD-r²SCAN": 0.6, "HISS": 0.63, "r²SCAN": 0.56}, "absorbed_light_that_frees_the_carrier_eV": {"HSE06": 3.92, "DD-r²SCAN": 4.73, "HISS": 4.81}, "doubts_on_the_cross_section": "The coupling along the line is very weak, as it is where symmetry forbids it, so other vibrations, or a band just past the edge, may carry the capture.", "direct_multiphonon_cross_section_at_300_K_cm²": {"HSE06": 1.5e-22, "HISS": 1.8e-24}, "its_range_among_the_hybrids_in_decades": 1.9, "in_HSE06": {"coupling_eV_per_u½Å": 0.0016, "coupling_taken_at": "Fe_Ga–Li_Ga(0)", "Sommerfeld_factor_at_300_K": 1.0, "coefficient_at_300_K_cm³_per_s": 3.4e-15, "cross_section_cm²": {"150 K": 2.1e-23, "450 K": 9e-22}, "its_activation_energy_near_300_K_eV": 0.11}}, "hole_capture": {"reaction": "Fe_Ga–Li_Ga(-1) + h⁺ → Fe_Ga–Li_Ga(0)", "centre": "attractive", "energy_released_eV": {"HSE06": 1.33, "DD-r²SCAN": 2.1, "HISS": 1.95, "r²SCAN": 0.57}, "barrier_rests_on_an_extended_curve_in": "HSE06, DD-r²SCAN, HISS and r²SCAN", "barrier_on_the_curves_eV": {"HSE06": 0.01, "HISS": 0.07, "r²SCAN": 0.04}, "Marcus's_barrier_eV": {"HSE06": 0.0, "DD-r²SCAN": 0.1, "HISS": 0.05, "r²SCAN": 0.05}, "emitted_light_eV": {"HSE06": 0.29, "DD-r²SCAN": 0.81, "HISS": 0.58}, "its_width_at_0_K_eV": {"DD-r²SCAN": 0.56}, "absorbed_light_that_frees_the_carrier_eV": {"HSE06": 2.69, "DD-r²SCAN": 3.52, "HISS": 3.45, "r²SCAN": 1.7}, "doubts_on_the_cross_section": "A value over 1.1e-14 cm² passes what s-wave scattering allows at 300 K, so it only shows that the capture is very fast.", "direct_multiphonon_cross_section_at_300_K_cm²": {"HSE06": 1.8e-13, "HISS": 3.7e-14, "r²SCAN": 4.3e-14}, "its_range_among_the_hybrids_in_decades": 0.7, "in_HSE06": {"coupling_eV_per_u½Å": 0.018, "coupling_taken_at": "Fe_Ga–Li_Ga(0)", "Sommerfeld_factor_at_300_K": 28.0, "coefficient_at_300_K_cm³_per_s": 1.1e-06, "cross_section_cm²": {"150 K": 3.6e-13, "450 K": 1.1e-13}, "its_activation_energy_near_300_K_eV": -0.03}}, "agreement_between_methods": {"the_level_lies": {"in the gap's lower half": "HSE06, DD-r²SCAN, HISS and r²SCAN"}, "the_lower_barrier_on_the_curves_is": {"the hole's": "HSE06, DD-r²SCAN and HISS"}, "the_electron's_capture_is": {"inverted": "HSE06, DD-r²SCAN, HISS and r²SCAN"}, "the_hole's_capture_is": {"inverted": "HSE06, DD-r²SCAN and HISS", "not inverted": "r²SCAN"}, "range_of_λ_among_the_hybrids_as_percent_of_its_mean": 17}, "atoms_in_HSE06": {"orbital_that_takes_the_carrier": "By Löwdin's projections at x = 0.5 and one k-point, which can make like atoms differ, it has 72% on O5 (mostly p) and 12% on O10 (mostly p), and 2% on the half of the atoms that is furthest from the defect.", "columns": "atom | place at x = 0, in Å from the defect's middle | move to x = 1, in Å | moments at x = 0 and 1, in μB | Bader charges likewise", "nearest_atoms": ["Li1 | -0.03 -0.77 -1.52 | -0.11 0.08 -0.04 | 0.01 0.00 | 0.89 0.89", "O1 | 0.31 -0.55 0.48 | 0.00 0.00 0.01 | 0.12 0.11 | -1.00 -0.99", "O2 | -1.12 -2.22 -1.71 | -0.02 -0.01 0.00 | 0.00 0.00 | -1.37 -1.37", "O3 | 1.33 -0.71 -2.82 | -0.02 0.00 0.00 | 0.00 0.00 | -1.37 -1.37", "O4 | -1.87 0.80 1.14 | -0.03 0.00 0.06 | 0.08 0.08 | -1.28 -1.28", "O5 | -1.08 0.82 -1.84 | -0.07 -0.01 0.09 | 0.78 0.00 | -0.82 -1.37", "O6 | 0.35 2.31 0.33 | 0.01 0.00 0.00 | 0.13 0.14 | -1.28 -1.28", "O7 | 1.90 0.80 2.18 | 0.00 0.00 0.01 | 0.05 0.05 | -1.29 -1.30", "O8 | -0.14 2.24 2.87 | 0.00 0.00 0.00 | 0.00 0.00 | -1.29 -1.30", "O9 | -0.15 -0.74 2.96 | 0.00 0.00 0.01 | 0.06 0.05 | -1.32 -1.32", "Ga1 | -0.03 2.34 -1.45 | -0.10 -0.10 -0.01 | 0.02 0.01 | 1.98 1.97", "O10 | -0.54 0.81 -4.29 | 0.05 0.00 -0.23 | 0.12 0.00 | -1.27 -1.34", "O11 | -0.50 -2.24 -4.49 | 0.00 0.00 -0.01 | 0.00 0.00 | -1.33 -1.34", "Ga2 | -3.08 0.80 -2.09 | 0.11 0.00 0.05 | 0.01 0.00 | 2.05 2.04", "O12 | -2.86 2.33 -3.46 | 0.01 0.03 -0.02 | 0.00 0.00 | -1.35 -1.35", "O13 | -4.92 0.82 -2.74 | 0.05 0.00 0.00 | 0.00 0.00 | -1.35 -1.34"]}, "curves_in_HSE06": {"columns": "x | Q in u½Å | the cell's energy in eV above its own minimum, of Fe_Ga–Li_Ga(0) | of Fe_Ga–Li_Ga(-1). Brackets mark a point that the curve leaves out, as one charge's electrons are changing their state there or before it, and a dash one that wasn't obtained.", "points": ["-1.68 | -3.91 | 2.612 | (4.221)", "-1.25 | -2.89 | 1.407 | (2.926)", "-0.82 | -1.91 | 0.604 | (2.034)", "-0.40 | -0.93 | 0.142 | (1.485)", "0.00 | 0.00 | 0.000 | 1.072", "0.25 | 0.58 | 0.054 | 0.613", "0.50 | 1.16 | 0.216 | 0.277", "0.75 | 1.74 | 0.478 | 0.071", "1.00 | 2.32 | (0.743) | 0.000", "1.35 | 3.14 | (1.007) | 0.149", "1.71 | 3.96 | – | 0.614", "2.05 | 4.76 | – | 1.418", "2.40 | 5.57 | – | 2.623"]}, "host_crystal": {"primitive_cell_Å": ["0.0000 3.0398 0.0000", "-1.3888 0.0000 5.6410", "6.1283 -1.5199 0.0022"], "supercell_matrix": [[-2, -2, -1], [-4, 1, 0], [1, -1, -2]], "nearest_image_Å": 12.6, "means_over_directions_in_r²SCAN": {"optical_permittivity": 3.78, "static_permittivity": 11.0, "mean_longitudinal_optical_phonon_meV": 80}, "masses_of_one_band_and_valley_in_HSE06": {"electron": {"density_of_states": 0.27, "harmonic_mean": 0.27}, "hole": {"density_of_states": 3.7, "harmonic_mean": 3.6}}}, "notes_on_the_results": {"notes_with_values_in_HSE06_unless_they_name_another_method": ["In r²SCAN the search's lowest Fe_Ga–Li_Ga(0) had a net spin of 3 μB, but that method's values here are at HSE06's spin.", "At the other charge's structure Fe_Ga–Li_Ga(-1) has a lower electronic state than the one whose values are given: by 0.27 eV in HISS (net spin 4 μB).", "When the lowest Fe_Ga–Li_Ga(0) was given an electron, it relaxed to a state 0.19 eV above the lowest Fe_Ga–Li_Ga(-1).", "In HSE06, DD-r²SCAN, HISS and r²SCAN Fe_Ga–Li_Ga(-1) changes its electronic state on the way to the conduction band, probably as its remaining hole hops to the carrier's atom. Its curve is extended from before that change.", "In HSE06 the carrier changes its orbital on the defect between the minima. The curves keep to one orbital, so barriers beyond that change are less sure.", "In DD-r²SCAN an atom ended over 0.25 Å from its start, so the values are for another structure than HSE06's.", "In r²SCAN the curves leave out one or more points at or between the minima, from where the energy or slope breaks from their trend, so barriers beyond that are less sure."]}, "run_times": ["HSE06 relaxation and search for lower electronic states in our DFT code, 4 runs (170 atoms): 50 to 70 s each on one H100.", "HSE06 in our DFT code: both charges' relaxations, the points of both curves, and the searches for lower electronic states (170 atoms): 414 s on one H100.", "HSE06 relaxation of the perfect supercell, and band edges in the primitive cell, in our DFT code (170 atoms): 19 s on one H200.", "HSE06 electron–phonon couplings with the band edges in our DFT code (170 atoms): 251 s on one H100.", "DD-r²SCAN in our DFT code: both charges' relaxations, the points of both curves, and the searches for lower electronic states (170 atoms): 514 s on one H100.", "DD-r²SCAN relaxation of the perfect supercell, and band edges in the primitive cell, in our DFT code (170 atoms): 17 s on one H200.", "HISS in our DFT code: both charges' relaxations, the points of both curves, and the searches for lower electronic states (170 atoms): 397 s on one H100.", "HISS relaxation of the perfect supercell, and band edges in the primitive cell, in our DFT code (170 atoms): 51 s on one H200.", "r²SCAN in our DFT code: both charges' relaxations, the points of both curves, and the searches for lower electronic states (170 atoms): 2,570 s on 32 vCPUs (AMD EPYC 9755).", "r²SCAN relaxation of the perfect supercell, and band edges in the primitive cell, in our DFT code (170 atoms): 20 s on 32 vCPUs (AMD EPYC)."]}